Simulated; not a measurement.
{"formula": "Li2CO3", "space_group": "C2/c", "property": "Seebeck coefficient against doping and temperature", "of": {"carriers": "electrons"}, "method": {"name": "Boltzmann equation at a constant relaxation time, on r²SCAN's bands with spin–orbit coupling", "program": "The DFT code and BoltzTraP2 26.3.1", "known_error": "In our only tests with gaps over 1 eV in r²SCAN, on three oxides and TiCoSb, whose gaps reach 2.2 eV, it fell short of all 14 measured coefficients, typically by a third."}, "notes": ["BoltzTraP2 interpolated the bands from 355 k-points that symmetry leaves distinct, and misses further points near the edges by about 1 meV.", "Each mass is that of one parabolic band with as many electrons and the same conductivity or Seebeck coefficient.", "The values without an axis are for grains of all orientations side by side. In so low a symmetry the axes are the conductivity's principal ones, which are found anew at each doping and temperature.", "While one sign of carrier conducts, the coefficient depends on how the relaxation time changes with energy, and not on its length. The second set of values has scattering in proportion to the density of states, which in doped crystals missed measurements by more, nearly always falling short, and sometimes had the wrong sign.", "The highest power factor is sought among the dopings of 10¹⁷ to 10²¹ per cm³ that give the coefficient the carriers' own sign, and leave the Fermi level within 0.5 eV of the gap.", "Doping only moves the Fermi level in the static crystal's bands, which is crude at 10²¹ per cm³. Phonon drag and polarons are left out, and whether the crystal can be so doped or so heated isn't calculated.", "The remaining notes are on the crystal's structure and ground state.", "The gap in r²SCAN is typically 20 to 30% too narrow, by our tests."], "caution": "The crystal's structure or ground state is in some doubt; see the notes after the results.", "values": {"net_doping_per_cm3": [1e+18, 1e+19, 1e+20, 1e+21], "seebeck_coefficient_microvolt_per_K": {"300 K": [-622, -424, -228, -67], "600 K": [-697, -499, -302, -119], "900 K": [-741, -543, -345, -155]}, "seebeck_coefficient_with_scattering_by_density_of_states_microvolt_per_K": {"300 K": [-594, -396, -203, -47], "600 K": [-666, -468, -271, -88], "900 K": [-705, -506, -309, -118]}, "seebeck_coefficient_by_axis_microvolt_per_K": {"best conducting": {"300 K": [-619, -421, -225, -64], "600 K": [-693, -494, -298, -115], "900 K": [-736, -538, -340, -151]}, "second": {"300 K": [-620, -422, -226, -65], "600 K": [-695, -497, -300, -118], "900 K": [-740, -541, -344, -155]}, "third": {"300 K": [-648, -450, -253, -81], "600 K": [-723, -525, -327, -137], "900 K": [-764, -565, -367, -172]}}, "conductivity_over_relaxation_time_1e18_per_ohm_m_s": {"300 K": [0.015, 0.15, 1.5, 14], "600 K": [0.015, 0.14, 1.4, 14], "900 K": [0.014, 0.14, 1.4, 13]}, "conductivity_over_relaxation_time_by_axis_1e18_per_ohm_m_s": {"best conducting": {"300 K": [0.023, 0.23, 2.3, 21], "600 K": [0.021, 0.21, 2.1, 20], "900 K": [0.02, 0.2, 2.0, 18]}, "second": {"300 K": [0.018, 0.18, 1.8, 17], "600 K": [0.017, 0.17, 1.7, 16], "900 K": [0.016, 0.16, 1.6, 15]}, "third": {"300 K": [0.0042, 0.042, 0.44, 5.6], "600 K": [0.005, 0.05, 0.51, 5.7], "900 K": [0.0053, 0.053, 0.53, 5.6]}}, "fermi_level_above_the_conduction_band_bottom_eV": {"300 K": [-0.13, -0.07, 0.0, 0.13], "600 K": [-0.3, -0.18, -0.06, 0.12], "900 K": [-0.5, -0.32, -0.13, 0.09]}, "conductivity_mass_in_electron_masses": {"300 K": [1.9, 1.9, 1.9, 2.0], "600 K": [1.9, 1.9, 2.0, 2.0], "900 K": [2.0, 2.1, 2.1, 2.2]}, "seebeck_mass_in_electron_masses": {"300 K": [2.7, 2.7, 2.6, 2.3], "600 K": [2.4, 2.4, 2.4, 2.2], "900 K": [2.3, 2.3, 2.3, 2.1]}, "highest_power_factor_over_relaxation_time_1e10_W_per_m_K2_s": {"300 K": 8.9, "600 K": 21, "900 K": 31}, "doping_at_that_power_factor_per_cm3": {"300 K": 3e+20, "600 K": 6e+20, "900 K": 9e+20}, "seebeck_coefficient_at_that_power_factor_microvolt_per_K": {"300 K": -152, "600 K": -155, "900 K": -164}, "gap_of_these_bands_eV": 5.84}, "structure": {"cell": {"a": 8.313, "b": 4.971, "c": 6.127, "beta": 114.12}, "sites": [["Li", "8f", 0.1971, 0.0523, 0.3368], ["C", "4e", 0, 0.5659, 0.25], ["O", "4e", 0, 0.8219, 0.25], ["O", "8f", 0.1467, 0.4352, 0.3135]], "relaxed_in": "r²SCAN", "starting_structure": "a measured one from the Crystallography Open Database"}, "ground_state": {"method": "r²SCAN", "program": "dft", "energy_above_hull_meV_per_atom": 0, "magnetic_order": "none"}, "notes_on_the_results": {"notes": ["The bands have a gap of 5.84 eV, against a gap of 5.84 eV without spin–orbit coupling.", "Within 0.3 eV of their bottom, the conduction bands have minima at Γ (one valley).", "The remaining notes are on the crystal's structure and ground state.", "Learned potentials relaxed some other structures of this formula and put them higher, and DFT didn't calculate them, so one may still be lower."]}, "run_times": {"this_property": ["r²SCAN+SOC single point with band energies, 2 runs (12 atoms, 72 k-points): 11 s (bands at 95 k-points) and 19 s (bands at 300 k-points) on 16 vCPUs (AMD EPYC).", "BoltzTraP2, band interpolation and Boltzmann transport (12 atoms, 7 bands, 355 irreducible k-points): 6 s on 4 vCPUs (Intel Xeon).", "BoltzTraP2, band interpolation and search for valleys (12 atoms, 7 bands, 355 irreducible k-points): 2 s on 4 vCPUs (Intel Xeon).", "Together these used 8.5 vCPU-minutes."]}}